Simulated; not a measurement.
{"step": "WOCl* → WO* + Cl*", "face": "tetragonal WSi₂(112)", "about": "Part of a network of reactions for the thermal atomic layer deposition of WSi2 on itself. The slab was cut from the crystal at rev-vdW-DF2's lattice (a = 3.226, c = 7.858 Å), and is 8.4 Å thick, with its lowest 57% of atoms held and Si outermost. In rev-vdW-DF2 it had the lowest surface energy of 19 endings of 9 low-index faces that aren't polar, each in its smallest cell, at chemical potentials midway between those of the film's equilibria with its two neighbouring solids. In rev-vdW-DF2's tests of this slab with Cl, CO and an adatom, a finer k-mesh than the energies' moved an energy of adsorption by up to 0.005 eV (0.3%), a wider cell (where the site was the same) by 0.04 eV (2.4%), and more held layers by 0.09 eV (5.5%), where the percentages are of those energies' mean size. Its outer atoms shift off their symmetric places, in patterns that lie within 0.02 eV a cell of one another. The film is taken to be this form of the crystal, though it may grow in another, or be amorphous.", "method": "Plane-wave PAW DFT in our DFT code. rev-vdW-DF2 made the structures and vibrations, from starts that learned potentials proposed, and r²SCAN+rVV10, optB88-vdW and RPBE are single points on those structures. optB88-vdW is close kin to rev-vdW-DF2, so their agreement shows little, and RPBE has no dispersion, so it binds large fragments too weakly. A star marks what is adsorbed. Each fragment is alone in its cell on a clean face, where a film that grows is crowded and rough. Energies are electronic, with no zero-point energy unless they say so. The slab is W24Si60, with its lowest 48 atoms held, in a cell of 1.24 nm² by 25 Å, with a dipole correction. Its k-mesh is 2×2 shifted for structures and 3×3 for energies, which are extrapolated from a Gaussian smearing of 0.2 eV. Each energy had a search for lower electronic states. rev-vdW-DF2's also tested for a magnet, and the other methods have spin only where it found one. Wavenumbers are with the slab held still, so by the reduced mass the stretch of a bond to one of its atoms is too low, by up to about half where that atom is much the lighter. Reactants and products are each at their lowest found, and apart, from runs that aren't among those timed here. Atoms count as bonded within 1.22 times the sum of their covalent radii plus 0.1 Å, and hollows of different stacking aren't told apart.", "search": "The learned potential PET-MAD began 18 scans and 40 guesses with the bonds half made, and refined the lowest, which it also tried at 24 other places. Another learned potential climbed from 32 copies of the lowest tops. DFT tried 2 of the lowest paths, and a lower one may exist. Moves between sites and conformers are taken to be faster than the step. One calculator jumped between all these structures, which is the likely cause of any warning on its trajectory's energy.", "known_errors": ["Against 15 barriers of small molecules on Ru, Rh, Ir and NiAl, derived from measurements (three are those of functionals that match molecular beams, one of them RPBE), the mean absolute error was 0.41 eV (46% of the mean size) in rev-vdW-DF2, 0.50 (55%) in r²SCAN+rVV10, 0.35 (39%) in optB88-vdW and 0.16 (18%) in RPBE. On average rev-vdW-DF2 put the 7 from the gas 0.56 eV (77%) too low, the 5 splittings on the surface 0.29 eV (31%) too low and the 3 recombinations 0.28 eV (22%) too high. In rev-vdW-DF2, 29 differences between them of over 0.2 eV (0.87 on average) were 58% off, and 86% had the right sign. So rev-vdW-DF2 missed our pass mark (0.2 eV and 25%, with differences under 50% off and 85% right in sign). RPBE met it. Trends between faces are barely tested. No measured case had a halogen, a precursor or a large ligand, or was on Mo or a silicide.", "In all 26 whole reactions that were checked against tabulated enthalpies (of metal halides, carbonyls and RuO₄), all four methods put the way from the gaseous precursor to the film too far uphill, by a mean 1.6 to 1.9 eV a molecule (47% to 57% of the mean size). Their spread doesn't show this error, and how it's shared among the steps is unknown.", "A random 162 steps were searched again on PET-MAD alone, about three times as hard and from another seed. In rev-vdW-DF2 its top was over 0.1 eV lower (about 14% of a typical barrier) in 24, and that much higher in 11. Only 10 of the lower ones were converged saddles that lead to the products, and those were at most 0.5 eV lower.", "As a test of the program alone, VASP made r²SCAN+rVV10 single points on the same structures for 1099 steps of smaller fragments without spin. Its barriers differed from our DFT code's by a mean 0.004 eV (0.6% of their mean size), and by at most 0.03."], "outcome": "The top is a saddle that was converged on DFT's forces, with a negative curvature along its mode. DFT relaxations from its two sides gave the structures before and after it. Those could stop at 0.05 eV/Å, so either may be a shelf and no true minimum.", "top_above_the_reactants_eV": {"rev-vdW-DF2": 0.54, "r²SCAN+rVV10": 0.59, "optB88-vdW": 0.56, "RPBE": 0.54, "range": "0.05 eV, 9% of their mean size (0.05 eV without RPBE)"}, "reaction_energy_eV": {"rev-vdW-DF2": 0.09, "r²SCAN+rVV10": 0.19, "optB88-vdW": 0.1, "RPBE": -0.16, "range": "0.35 eV, 259% of their mean size (0.10 eV without RPBE)", "signs": "differ, but only by RPBE's"}, "rates": {"about": "By transition-state theory, at kT/h over the highest in free energy of the top and the two sides, with no tunnelling, diffusion or count of equivalent paths. Where two fragments meet, a constant is per site, and is to be multiplied by both coverages. The adsorbate's atoms vibrate harmonically on a rigid slab, with imaginary modes and those under 50 cm⁻¹ raised to that, which understates the entropy of what is loosely bound.", "°C": [200, 300, 400], "forward": {"rev-vdW-DF2_zero_point_change_to_the_top_eV": -0.01, "rev-vdW-DF2_prefactor_over_the_top_at_300_°C_per_s": "1.7e+12", "log10_rate_constant_per_s": {"rev-vdW-DF2": [6.5, 7.5, 8.2], "r²SCAN+rVV10": [6.0, 7.1, 7.9], "optB88-vdW": [6.4, 7.4, 8.1], "RPBE": [6.6, 7.6, 8.3], "range": [0.6, 0.5, 0.4], "range_without_RPBE": [0.5, 0.4, 0.3]}}, "backward": {"rev-vdW-DF2_zero_point_change_to_the_top_eV": 0.0, "rev-vdW-DF2_prefactor_over_the_top_at_300_°C_per_s": "5.7e+11", "log10_rate_constant_per_s": {"rev-vdW-DF2": [6.9, 7.7, 8.3], "r²SCAN+rVV10": [7.5, 8.3, 8.8], "optB88-vdW": [6.9, 7.7, 8.3], "RPBE": [4.4, 5.6, 6.5], "range": [3.1, 2.7, 2.3], "range_without_RPBE": [0.6, 0.6, 0.5]}}}, "in_rev-vdW-DF2": {"apart": {"WOCl*": "W to 5 Si and 2 W; O to 1 Si", "WO*": "W to 5 Si and 2 W", "Cl*": "Cl to 1 Si"}, "along_the_path": {"before": {"eV_against_the_top_on_the_structures_mesh": -0.03, "parting_W1–Cl2_Å": 2.64, "bonded": "W to 5 Si and 2 W; Cl to 1 Si; O to 1 Si"}, "top": {"eV_against_the_top_on_the_structures_mesh": 0.0, "parting_W1–Cl2_Å": 3.04, "bonded": "W to 5 Si and 2 W; Cl to 1 Si; O to 1 Si"}, "after": {"eV_against_the_top_on_the_structures_mesh": -0.02, "parting_W1–Cl2_Å": 3.53, "bonded": "W to 5 Si and 2 W; Cl to 1 Si; O to 1 Si"}}, "at_the_top": {"bonds_to_the_slab_Å": {"W1–Si(s)": [2.46, 2.48, 2.54, 2.55, 2.56], "W1–W(s)": [2.93, 3.31], "Cl2–Si(s)": [2.17], "O3–Si(s)": [1.7]}, "own_bonds_Å": {"W1–O3": 1.97}, "bader_charge_e": -1.5, "bader_charges_e": {"W1": 0.54, "Cl2": -0.7, "O3": -1.34}, "work_function_eV": {"clean": 4.63, "with_it": 4.93}, "d_band_centre_of_the_bonded_atoms_when_clean_eV": -0.31, "largest_move_of_a_slab_atom_Å": 0.23, "wavenumbers_cm-1": "37i 75 111 144 164 230 280 441 628", "structure_Å": "W1 0.00 0.00 0.58; Cl2 -2.32 0.90 2.33; O3 0.50 -1.61 1.60; Si(s) -0.17 0.20 -1.86; W(s) 2.26 -0.58 -1.20; W(s) -0.95 2.63 -1.18; Si(s) 1.42 1.80 -0.35; Si(s) -1.74 -1.45 -0.55; Si(s) 0.87 -2.37 0.13; Si(s) -2.35 0.90 0.16"}}, "run_times": ["a search for a fragment's poses with the learned potential PET-MAD (87 atoms): 555 s on 16 vCPUs (AMD EPYC).", "a search for a step's saddles with the learned potential PET-MAD (87 atoms): 721 s on 16 vCPUs (AMD EPYC).", "rev-vdW-DF2 search for a saddle and its ends in our DFT code, with the learned potential PET-MAD choosing the steps (87 atoms): 611 s on 16 vCPUs (AMD EPYC).", "rev-vdW-DF2 relaxation of a slab in our DFT code (84 atoms): 26 s on 16 vCPUs (AMD EPYC).", "rev-vdW-DF2 single point on a slab in our DFT code, with a search for lower electronic states, 3 runs (84 to 87 atoms): 16 to 322 s each on 16 vCPUs (AMD EPYC).", "r²SCAN+rVV10 single point on a slab in our DFT code, with a search for lower electronic states, 2 runs (84 to 87 atoms): 82 to 174 s each on 16 vCPUs (AMD EPYC).", "optB88-vdW single point on a slab in our DFT code, with a search for lower electronic states, 2 runs (84 to 87 atoms): 29 to 32 s each on 16 vCPUs (AMD EPYC).", "RPBE single point on a slab in our DFT code, with a search for lower electronic states, 2 runs (84 to 87 atoms): 19 to 50 s each on 16 vCPUs (AMD EPYC).", "searches for saddles and their ends with a learned potential, and not DFT (87 atoms): 28 s on one shared H100.", "rev-vdW-DF2 force constants of an adsorbate by finite differences in our DFT code (87 atoms): 272 s on 16 vCPUs (AMD EPYC)."]}